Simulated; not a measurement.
{"formula": "CdGaSbTe", "space_group": "R3m", "property": "Seebeck coefficient against doping and temperature", "of": {"carriers": "electrons"}, "method": {"name": "Boltzmann equation at a constant relaxation time, on HSE06's bands with spin–orbit coupling, as our own script fitted them to its levels and r²SCAN's", "program": "The DFT code and BoltzTraP2 26.3.1", "known_error": "In our tests on five undoped semimetals at 300 K, it had the wrong sign in two, and missed the measured coefficients by 8 to 79 μV/K, while it gave another, Fe₂VAl, a false gap of about 1 eV. In later tests with the DFT code on ScAs and WSi₂, whose bands overlap by over 1 eV, it had the right signs, and missed their small coefficients by up to 7 μV/K. In our tests on 16 doped crystals with gaps under 1 eV in r²SCAN, it missed 66 measured coefficients by 20 μV/K in the median, and nine in ten by under 70."}, "notes": ["BoltzTraP2 interpolated the bands from 138 k-points that symmetry leaves distinct, and misses further points near the edges by about 2 meV.", "Each mass is that of one parabolic band with as many electrons and the same conductivity or Seebeck coefficient. Those are of the electrons alone, and count the undoped crystal's own among them.", "The values without an axis are for grains of all orientations side by side.", "While one sign of carrier conducts, the coefficient depends on how the relaxation time changes with energy, and not on its length. The second set of values has scattering in proportion to the density of states, which in doped crystals missed measurements by more, nearly always falling short, and sometimes had the wrong sign.", "Doping only moves the Fermi level in the static crystal's bands, which is crude at 10²¹ per cm³. Phonon drag and polarons are left out, and whether the crystal can be so doped or so heated isn't calculated.", "The remaining notes are on the crystal's structure and ground state.", "The ground state's two gaps alone don't show whether spin–orbit coupling has inverted the bands.", "Without spin–orbit coupling, a narrow gap in r²SCAN+rVV10 of a compound of Sb, Te, Hg or Tl can be too wide as well as too narrow.", "With spin–orbit coupling a gap in r²SCAN+rVV10 is usually too narrow, unless the bands are inverted, so it needn't be nearer the real one than the gap without."], "caution": "Some of these results are doubtful; see the notes after them.", "values": {"net_doping_per_cm3": [1e+18, 1e+19, 1e+20, 1e+21], "seebeck_coefficient_microvolt_per_K": {"300 K": [-127, -44, null, null], "600 K": [-215, -93, null, null], "900 K": [-242, -146, null, null]}, "seebeck_coefficient_with_scattering_by_density_of_states_microvolt_per_K": {"300 K": [-73, -4, null, null], "600 K": [-141, -17, null, null], "900 K": [-177, -42, null, null]}, "seebeck_coefficient_by_axis_microvolt_per_K": {"a": {"300 K": [-129, -47, null, null], "600 K": [-219, -98, null, null], "900 K": [-250, -152, null, null]}, "c": {"300 K": [-120, -31, null, null], "600 K": [-198, -65, null, null], "900 K": [-203, -102, null, null]}}, "conductivity_over_relaxation_time_1e18_per_ohm_m_s": {"300 K": [0.51, 3.3, null, null], "600 K": [0.44, 3.1, null, null], "900 K": [0.46, 2.9, null, null]}, "conductivity_over_relaxation_time_by_axis_1e18_per_ohm_m_s": {"a": {"300 K": [0.62, 4.2, null, null], "600 K": [0.54, 4.1, null, null], "900 K": [0.58, 3.8, null, null]}, "c": {"300 K": [0.29, 1.5, null, null], "600 K": [0.23, 1.3, null, null], "900 K": [0.22, 1.1, null, null]}}, "undoped_seebeck_coefficient_microvolt_per_K": {"300 K": -457, "600 K": -272, "900 K": -195}, "undoped_seebeck_coefficient_with_scattering_by_density_of_states_microvolt_per_K": {"300 K": -696, "600 K": -355, "900 K": -235}, "undoped_seebeck_coefficient_by_axis_microvolt_per_K": {"a": {"300 K": -421, "600 K": -272, "900 K": -206}, "c": {"300 K": -623, "600 K": -273, "900 K": -139}}, "undoped_conductivity_over_relaxation_time_1e18_per_ohm_m_s": {"300 K": 0.0002, "600 K": 0.034, "900 K": 0.24}, "undoped_conductivity_over_relaxation_time_by_axis_1e18_per_ohm_m_s": {"a": {"300 K": 0.00025, "600 K": 0.042, "900 K": 0.31}, "c": {"300 K": 0.00011, "600 K": 0.018, "900 K": 0.12}}, "undoped_carriers_of_each_sign_per_cm3": {"300 K": 280000000000000.0, "600 K": 6.2e+16, "900 K": 5.5e+17}, "fermi_level_above_the_conduction_band_bottom_eV": {"300 K": [0.07, 0.26, null, null], "600 K": [0.03, 0.24, null, null], "900 K": [-0.02, 0.2, null, null]}, "conductivity_mass_in_electron_masses": {"300 K": [0.055, 0.085, null, null], "600 K": [0.064, 0.089, null, null], "900 K": [0.077, 0.098, null, null]}, "seebeck_mass_in_electron_masses": {"300 K": [0.049, 0.069, null, null], "600 K": [0.055, 0.077, null, null], "900 K": [0.068, 0.091, null, null]}, "highest_power_factor_over_relaxation_time_1e10_W_per_m_K2_s": {"300 K": 1.6, "600 K": 5.9, "900 K": 13}, "doping_at_that_power_factor_per_cm3": {"300 K": 5e+19, "600 K": 6e+19, "900 K": 7e+19}, "seebeck_coefficient_at_that_power_factor_microvolt_per_K": {"300 K": -38, "600 K": -71, "900 K": -100}, "with_a_coefficient_of_at_least_100_microvolt_per_K": {"highest_power_factor_over_relaxation_time_1e10_W_per_m_K2_s": {"300 K": 0.83, "600 K": 2.7}, "doping_at_that_power_factor_per_cm3": {"300 K": 1e+18, "600 K": 8e+18}, "seebeck_coefficient_at_that_power_factor_microvolt_per_K": {"300 K": -129, "600 K": -100}}, "gap_of_these_bands_eV": 0.41}, "structure": {"cell": {"a": 4.419, "c": 22.231}, "sites": [["Cd", "3a", 0, 0, 0], ["Ga", "3a", 0, 0, 0.4945], ["Sb", "3a", 0, 0, 0.1249], ["Te", "3a", 0, 0, 0.6143]], "relaxed_in": "r²SCAN+rVV10", "starting_structure": "a calculated one, made by putting other elements into a structure from the Materials Project or the Crystallography Open Database and relaxing it with the learned potential PET-OMat"}, "ground_state": {"method": "r²SCAN+rVV10", "program": "dft", "energy_above_hull_meV_per_atom": 42, "magnetic_order": "none"}, "notes_on_the_results": {"notes": ["The bands are r²SCAN's, corrected by a fit to HSE06's own levels at 53 k-points. Near the edges the fit misses a point that is left out of it by about 4 meV, on average.", "The bands have a gap of 0.41 eV, against a gap of 0.10 eV in r²SCAN with spin–orbit coupling.", "Within 0.3 eV of their bottom, the conduction bands have minima at Γ (one valley).", "The undoped crystal's own electrons and holes change the coefficient by 10 μV/K or more up to 10¹⁸ per cm³ at 900 K, and the second set's often at heavier doping and lower temperature too. Those values hang on the gap, and on giving electrons and holes the same relaxation time.", "The undoped values hang on the gap, and the coefficient above all on the assumption that electrons and holes have the same relaxation time. At 300 and 600 K they hold only for a perfect crystal, since a real one's defects can outnumber so few carriers.", "A null Seebeck coefficient at one doping is where the Fermi level would lie over 0.5 eV beyond the gap, which wasn't calculated.", "The highest power factor is sought among the dopings of 10¹⁷ to 10²¹ per cm³ that give the coefficient the carriers' own sign, and leave the Fermi level within 0.5 eV of the gap. At 300, 600 and 900 K it is still rising at one of those limits. At 300 and 600 K its coefficient is under 100 μV/K in size, so the carriers' own conduction of heat would leave a poor thermoelectric."]}, "run_times": {"this_property": ["r²SCAN single point, 2 runs (4 atoms): 5 s (75 k-points) and 7 s (338 k-points) on 4 vCPUs (Intel Xeon 6975P-C).", "r²SCAN single point with band energies, 3 runs (4 atoms, 196 k-points): from 4 s (bands at 3 k-points) to 12 s (bands at 98 k-points) on 4 vCPUs, summing to 23 s.", "r²SCAN+SOC single point with band energies, 3 runs (4 atoms, 196 k-points): from 12 s (bands at 12 k-points) to 19 s (bands at 42 k-points) on 4 vCPUs (AMD EPYC), summing to 44 s.", "r²SCAN+SOC single point with band energies, 2 runs (4 atoms, 196 k-points): 10 s (bands at 47 k-points) and 12 s (bands at 65 k-points) on 16 vCPUs (AMD EPYC).", "Gaussian-process model of a hybrid's correction to the bands, 3 runs: 1 s each on 4 vCPUs (Intel Xeon), summing to 3 s.", "HSE06+SOC single point with band energies, 2 runs (4 atoms, 49 k-points, light settings): 85 s (bands at 25 k-points) and 2.1 min (bands at 20 k-points) on 16 vCPUs (AMD EPYC).", "BoltzTraP2, band interpolation and Boltzmann transport (4 atoms, 10 bands, 138 irreducible k-points): 11 s on 4 vCPUs (Intel Xeon).", "BoltzTraP2, band interpolation and search for valleys (4 atoms, 10 bands, 138 irreducible k-points): 10 s on 4 vCPUs (Intel Xeon).", "Together these used 69 vCPU-minutes."]}}